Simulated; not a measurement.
{"formula": "LaFe3Ga2", "space_group": "P6/mmm", "property": "magnetic ground state among collinear orders", "method": {"name": "r²SCAN", "program": "dft", "known_error": "On metals of V to Ni other than oxides and halides in our tests, it told rightly whether a magnet has a net moment or is an antiferromagnet in 82 of 96, made strong magnets' net moments 14% too large on average, and gave moments to 13 of 22 that have no magnetic order. Its competing phases and elements may have used any of our builds. Put on one zero, their energies agreed within 0.13 meV per atom in nine of ten, but about one magnetic run in fifty ended in another state."}, "notes": ["The moments are spins alone, and a site's is that within a sphere whose radius is about 0.4 of its atom's shortest bond.", "A label such as La1 counts that element's sites, in the structure's order.", "r²SCAN puts the magnetic metals Cr, Fe and Co too low in energy beside many of their compounds, so one that has been made can seem unstable, most of all where that element is among its competing phases.", "Plain r²SCAN's moments in the antiferromagnetic metals that we tested were about right where the measured ones are large, but 1 to 2 μB too high where those are about 2 μB or less. Plain r²SCAN also gives moments, small or large, to many metals that have no magnetic order."], "caution": "Some of these results are doubtful; see the notes after them.", "structure": {"cell": {"a": 9.058, "c": 4.179}, "sites": [["La", "1a", 0, 0, 0], ["La", "2d", "1/3", "2/3", 0.5], ["Fe", "3f", 0.5, 0, 0], ["Fe", "6l", 0.1777, 0.3554, 0], ["Ga", "6k", 0.3104, 0, 0.5]], "relaxed_in": "r²SCAN", "starting_structure": "a guess, made by putting other elements into a known structure and scaling its cell"}, "values": {"magnetic_order": "antiferromagnetic", "kind_of_order_is_decided_in_this_method": true, "net_moment_μB_per_formula_unit": 0.0, "site_moments_μB": {"La1": [0.23, -0.23], "Fe1": [2.7, -2.7], "Fe2": [2.52, -2.52]}, "list_of_orders": [{"order": "the ground state's order (spins opposed in none of the Fe1–Fe2 pairs at 2.54 Å, all of the Fe1–Fe1 pairs at 4.19 Å and none of the Fe2–Fe2 pairs at 4.27 Å)", "energy_meV_per_magnetic_atom": -17.7}, {"order": "parallel spins", "energy_meV_per_magnetic_atom": 0}, {"order": "spins opposed in 1/3 of the Fe1–Fe2 pairs at 2.54 Å, none of the Fe1–Fe1 pairs at 4.19 Å and 2/3 of the Fe2–Fe2 pairs at 4.27 Å", "energy_meV_per_magnetic_atom": 87}, {"order": "spins opposed in all of the Fe1–Fe2 pairs at 2.54 Å, none of the Fe1–Fe1 pairs at 4.19 Å and none of the Fe2–Fe2 pairs at 4.27 Å", "energy_meV_per_magnetic_atom": 253}]}, "ground_state": {"method": "r²SCAN", "program": "dft", "energy_above_hull_meV_per_atom": 258}, "notes_on_the_results": {"notes": ["By their coarse meshes of k-points, the list's energies can be several meV off.", "Spins are parallel out to 2.79 Å, and opposed in all of the Fe1–Fe1 pairs at 4.18 Å and in all of the Fe2–Fe2 pairs at 4.18 Å. The spins form alternating (001) layers, 4.2 Å apart.", "This is the lowest state found from 48 collinear starts. The list's distances and energies, per Fe, are from rougher runs with fewer k-points, on the structure relaxed from parallel spins. With the two compared states relaxed and with the full k-points, this state lies 20 meV per Fe below parallel spins. The list leaves out further states, from +88 up."]}}